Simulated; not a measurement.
{"formula": "Zn9GaAl2", "space_group": "P4/mmm", "property": "optical response and colour of a metal", "method": {"name": "r²SCAN", "program": "dft", "known_error": "In our tests on 21 metals, its reflectance near 633 nm missed the measured one by 4 percentage points in the median, but by 19 to 28 in copper, TiN and AuAl₂, and in an earlier test by 38 in VN."}, "notes": ["The spectrum is that of independent particles, without local fields or spin–orbit coupling. The free electrons' damping isn't calculated, but taken as 0.1 eV. The transitions between bands are smeared by 0.1 eV, and their lifetimes, which would smooth peaks and dips, are left out.", "A reflectance is a flat surface's at normal incidence, and the colour is that of its mirror reflection in daylight. They and ε are means over polarisations. The film is free-standing and has that mean ε, and the sunlight is AM1.5G. The sphere is far smaller than the wavelength, and a value for a range is a mean over photon energy. The dip is the lowest clear local minimum from 390 to 750 nm, and its place is only rough.", "The lowest plasmon is taken as the first energy at which ε₁ rises through zero with an ε₂ under 2, or under 5 if that zero is sharp. The strongest peak of energy loss can lie far higher. Over 8 eV ε₁ often grazes zero, so the plasmon can be many eV wide, and another zero could have counted. Its energy hasn't been tested against measurement."], "values": {"unscreened_plasma_energy_of_free_electrons_eV": 10.9, "least_unscreened_plasma_energy_over_polarisations_eV": 10.53, "polarisation_of_plasmon_and_onset": "none, as they are those of the mean ε", "lowest_plasmon_eV": 13.2, "interband_onset_eV": null, "reflectance_percent": {"450 nm": 78, "550 nm": 74, "633 nm": 92, "650 nm": 94}, "permittivity_at_633_nm": {"ε1": -28, "ε2": 6.5}, "dip_in_reflectance": {"wavelength_nm": 530, "reflectance_percent": 74}, "interband_ε2": {"0.5 eV": 124, "0.75 eV": 33, "1 eV": 14, "1.25 eV": 7.8, "1.5 eV": 5.0, "2 eV": 5.9, "3 eV": 12, "5 eV": 1.5}, "plasmonic_quality_−ε1/ε2_at_633_nm": 4.2, "colour_CIELAB": {"L*": 91, "a*": 8, "b*": 0, "C*": 8}, "sunlight_absorbed_by_an_opaque_piece_percent": 10, "daylight_through_a_10_nm_film_percent": 20, "width_of_hyperbolic_range_eV": 0.0, "absorption_of_a_small_sphere_in_water_um2_per_um3": {"400 to 700 nm": 6.5, "700 to 1350 nm": 0.32}, "mean_interband_ε2_from_800_to_2500_nm": 26}, "structure": {"cell": {"a": 3.906, "c": 11.735}, "sites": [["Zn", "1a", 0, 0, 0], ["Zn", "2e", 0, 0.5, 0.5], ["Zn", "2g", 0, 0, 0.3339], ["Zn", "4i", 0, 0.5, 0.1687], ["Ga", "1c", 0.5, 0.5, 0], ["Al", "2h", 0.5, 0.5, 0.3345]], "relaxed_in": "r²SCAN", "starting_structure": "a calculated one from the Alexandria database"}, "ground_state": {"method": "r²SCAN", "program": "dft", "energy_above_hull_meV_per_atom": 48, "magnetic_order": "none"}, "notes_on_the_results": {"notes": ["The free electrons' plasma energy is 10.90 eV (11.1 across c and 10.5 along c). With the transitions between bands, the lowest plasmon lies at 13.20 eV, where the mean ε₁ rises through zero and ε₂, with the free electrons' part, is 0.60.", "Up to 8 eV, the mean ε₂ of the transitions between bands has a local peak of 19 at 2.6 eV. It is already over 1 at 0.3 eV, the lowest energy that is looked at, so no onset is given. A clear window, in which it stays under 1 just above the plasmon, is looked for only where the plasmon lies under 5 eV.", "At 633 nm, depending on the polarisation, it reflects 93% across c and 90% along c, a contrast of 3 points.", "Between 0.5 and 5 eV, a small sphere of it in water absorbs with its most prominent peak at 2.25 eV, where its cross-section for each volume is 8.7 μm² per μm³ and ε is −17 + 16i for the polarisation that absorbs most. By 5 eV that cross-section has risen further, to 44. The sphere's plasmon needs ε₁ near −3.5 and a small ε₂."]}, "run_times": {"this_property": ["r²SCAN single point with independent-particle optics (12 atoms, 324 k-points, 162-point k-mesh for the optics, 123 bands, k·p interpolation between the k-points): 1.7 min on 4 vCPUs (AMD EPYC)."]}}